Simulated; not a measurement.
{"formula": "Y5Ni2Bi", "space_group": "I4/mcm", "property": "phonon spectrum", "method": {"name": "harmonic phonons by finite displacements in r²SCAN", "program": "The DFT code for the forces and phonopy 4.13 for the interpolation, with our own scripts for the force constants and sums", "known_error": "In our tests on crystals that r²SCAN makes metals without moments, the entropy at 298 K was typically 2% from the measured one and at worst 13% too low (13 crystals), the highest optical frequency at Γ, without any longitudinal shift, typically 4% and at worst 14% (14), and the zone's boundary wasn't tested."}, "notes": ["The force constants are from frozen waves at 4 distinct wavevectors, on a superlattice that is at least 15 Å across. The softest waves were calculated again with more k-points.", "The electrons are smeared by 0.15 eV, which weakens any anomaly that comes from the Fermi surface.", "The sums over the modes are given whether or not the crystal survives to each temperature, and leave out anharmonicity, thermal expansion and the electrons' part.", "The k-points can move a metal's low modes far: in our tests a denser mesh raised one by half in one metal, and made a large imaginary one real in another.", "An instability that the Fermi surface causes between the calculated wavevectors could be missed, as could a weak one to a uniform strain.", "The Debye temperature is that of a Debye spectrum with the same mean frequency, and can lie far from the usual one, which rests on the sound waves.", "The dispersion's lines are in the reciprocal axes of the conventional cell, and run from Γ up to the wave that doubles the primitive cell. A point with * is interpolated, which is least sure for the lowest branches, and can make a real mode imaginary.", "Wavevectors q are in the reciprocal axes of the conventional cell.", "The vibrations are calculated without spin–orbit coupling, which can shift them with such heavy atoms."], "structure": {"cell": {"a": 7.719, "c": 13.444}, "sites": [["Y", "4c", 0, 0, 0], ["Y", "16l", 0.1554, 0.6554, 0.1343], ["Ni", "8h", 0.3681, 0.8681, 0], ["Bi", "4a", 0, 0, 0.25]], "relaxed_in": "r²SCAN", "starting_structure": "a calculated one from the Materials Project"}, "values": {"has_imaginary_modes": false, "highest_frequency_cm-1": 170, "optical_frequencies_at_gamma_cm-1": [31, 31, 61, 61, 70, 75, 76, 76, 80, 80, 86, 94, 94, 95, 103, 103, 105, 108, 108, 111, 111, 115, 120, 122, 125, 126, 131, 133, 133, 135, 135, 139, 139, 139, 139, 144, 146, 148, 148, 154, 157, 163, 166, 166, 166], "frequencies_at_zone_boundary_cm-1": {"q = (0, 0, 1)": [21, 21, 47, 47, 59, 59, 70, 70, 70, 70, 79, 82, 82, 82, 94, 96, 96, 99, 99, 101, 103, 107, 113, 113, 117, 117, 123, 124, 125, 132, 132, 134, 134, 139, 139, 141, 141, 144, 144, 147, 148, 156, 156, 156, 157, 161, 161, 170], "q = (1/2, 1/2, 0)": [24, 46, 47, 50, 55, 59, 59, 60, 64, 64, 71, 75, 76, 80, 83, 93, 96, 102, 104, 108, 111, 111, 112, 115, 116, 116, 120, 121, 122, 125, 128, 131, 132, 137, 139, 139, 142, 145, 149, 150, 150, 151, 154, 156, 159, 160, 161, 163], "q = (1/2, 0, 1/2)": [31, 31, 40, 40, 54, 54, 67, 67, 71, 71, 80, 80, 84, 84, 93, 93, 95, 95, 102, 102, 106, 106, 111, 111, 119, 119, 123, 123, 126, 126, 130, 130, 135, 135, 137, 137, 142, 142, 151, 151, 153, 153, 155, 155, 158, 158, 163, 163]}, "dispersion_cm-1": {"(ζ, 0, 0)": {"ζ = 0": [0, 0, 0, 31, 31, 61, 61, 70, 75, 76, 76, 80, 80, 86, 94, 94, 95, 103, 103, 105, 108, 108, 111, 111, 115, 120, 121, 125, 126, 131, 133, 133, 135, 135, 139, 139, 139, 139, 144, 146, 148, 148, 155, 157, 163, 166, 166, 166], "ζ = 1/2*": [24, 39, 40, 45, 48, 56, 63, 65, 71, 75, 78, 79, 80, 88, 89, 92, 93, 100, 102, 106, 106, 107, 108, 110, 121, 123, 123, 124, 124, 125, 128, 131, 133, 133, 137, 138, 139, 145, 151, 153, 154, 154, 155, 155, 156, 160, 160, 165], "ζ = 1": [21, 21, 47, 47, 59, 59, 70, 70, 70, 70, 79, 82, 82, 82, 94, 96, 96, 99, 99, 101, 103, 107, 113, 113, 117, 117, 123, 124, 125, 132, 132, 134, 134, 139, 139, 141, 141, 144, 144, 147, 148, 156, 156, 156, 157, 161, 161, 170]}, "(ζ, ζ, 0)": {"ζ = 0": [0, 0, 0, 31, 31, 61, 61, 70, 75, 76, 76, 80, 80, 86, 94, 94, 95, 103, 103, 105, 108, 108, 111, 111, 115, 120, 121, 125, 126, 131, 133, 133, 135, 135, 139, 139, 139, 139, 144, 146, 148, 148, 155, 157, 163, 166, 166, 166], "ζ = 1/4*": [18, 35, 40, 44, 54, 55, 57, 58, 67, 67, 74, 78, 83, 88, 89, 92, 95, 98, 104, 104, 110, 111, 112, 113, 115, 119, 121, 121, 123, 127, 129, 132, 133, 136, 136, 139, 141, 146, 146, 149, 150, 153, 154, 155, 161, 162, 162, 164], "ζ = 1/2": [24, 46, 47, 50, 55, 59, 59, 60, 64, 64, 71, 75, 76, 80, 83, 93, 96, 102, 104, 108, 111, 111, 112, 115, 116, 116, 120, 121, 122, 125, 128, 131, 132, 137, 139, 139, 142, 145, 149, 150, 150, 151, 154, 156, 159, 160, 161, 163]}, "(0, 0, ζ)": {"ζ = 0": [0, 0, 0, 31, 31, 61, 61, 70, 75, 76, 76, 80, 80, 86, 94, 94, 95, 103, 103, 105, 108, 108, 111, 111, 115, 120, 121, 125, 126, 131, 133, 133, 135, 135, 139, 139, 139, 139, 144, 146, 148, 148, 155, 157, 163, 166, 166, 166], "ζ = 1/2*": [26, 26, 26, 26, 41, 65, 65, 69, 73, 73, 78, 84, 84, 89, 89, 90, 96, 103, 103, 106, 107, 107, 112, 114, 114, 119, 123, 125, 125, 129, 129, 135, 136, 136, 139, 140, 140, 142, 143, 145, 145, 154, 154, 160, 163, 163, 163, 166], "ζ = 1": [21, 21, 47, 47, 59, 59, 70, 70, 70, 70, 79, 82, 82, 82, 94, 96, 96, 99, 99, 101, 103, 107, 113, 113, 117, 117, 123, 124, 125, 132, 132, 134, 134, 139, 139, 141, 141, 144, 144, 147, 148, 156, 156, 156, 157, 161, 161, 170]}}, "density_of_states": {"bin_width_cm-1": 10, "percent_of_modes": [0, 0, 2, 4, 3, 4, 5, 7, 6, 6, 8, 8, 11, 12, 8, 10, 6, 0]}, "mean_frequency_cm-1": 109, "mean_frequency_by_element_cm-1": {"Y": 111, "Ni": 120, "Bi": 77}, "debye_temperature_of_the_mean_frequency_K": 209, "widest_gap_cm-1": 0, "zero_point_energy_meV_per_atom": 20.3, "vibrational_free_energy_meV_per_atom": {"50 K": 19, "100 K": 12, "200 K": -15, "298 K": -55, "600 K": -220, "1000 K": -500}, "vibrational_entropy_J_per_K_mol_atoms": {"50 K": 7.0, "100 K": 18.4, "200 K": 33.7, "298 K": 43.3, "600 K": 60.5, "1000 K": 73.2}, "isochoric_heat_capacity_J_per_K_mol_atoms": {"50 K": 12.0, "100 K": 20.1, "200 K": 23.6, "298 K": 24.3, "600 K": 24.8, "1000 K": 24.9}, "isochoric_specific_heat_at_298_K_J_per_g_K": 0.252, "mean_on_site_force_constant_N_per_m": {"Y": 73, "Ni": 53, "Bi": 83}, "rms_displacement_along_one_axis_at_298_K_Å": {"Y": 0.123, "Ni": 0.119, "Bi": 0.103}, "rms_displacement_along_one_axis_at_0_K_Å": {"Y": 0.046, "Ni": 0.052, "Bi": 0.035}, "rms_displacement_by_axis_at_298_K_Å": {"Y": {"c": 0.109, "perpendicular to c": 0.13}, "Ni": {"c": 0.109, "perpendicular to c": 0.124}, "Bi": {"c": 0.092, "perpendicular to c": 0.108}}}, "ground_state": {"method": "r²SCAN", "program": "dft", "energy_above_hull_meV_per_atom": 24, "magnetic_order": "none"}, "notes_on_the_results": {"notes": ["The zone's boundary is listed only where a wave doubles the cell. The softest mode there has 87% of its kinetic energy on Y, and moves the atoms mostly perpendicular to c. Y moves furthest.", "The spectrum has no gap wider than 6 cm⁻¹."]}, "run_times": {"this_property": ["r²SCAN single point, 50 runs: from 15 s (16 atoms, 256 k-points) to 7.1 min (32 atoms, 300 k-points) on 16 vCPUs (AMD EPYC), summing to 2.6 h.", "phonopy, phonon spectrum and thermal properties from given force constants (16 atoms): 2 s on 4 vCPUs (AMD EPYC).", "phonopy, phonon density of states from given force constants (16 atoms): 1 s on 4 vCPUs (AMD EPYC).", "phonopy, phonon dispersion from given force constants (16 atoms): 1 s on 4 vCPUs (AMD EPYC).", "Together these used 41 vCPU-hours."]}}